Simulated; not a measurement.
{"title": "A matched pair for the selective deposition of TaN: TaCl₅, with aniline as the inhibitor, on W(110) and on SiO₂", "precursor": "TaCl₅ [tantalum pentachloride]", "inhibitor": "aniline", "co-reactant": "NH₃ [ammonia]", "series": ["Selective deposition: TaCl₅ [tantalum pentachloride], after aniline, on two surfaces. The first is each member in turn, and the second is amorphous SiO₂ with 4.1 OH per nm²", "Selective deposition: each precursor, after aniline, on two surfaces. The first is bare W(110), and the second is amorphous SiO₂ with 4.1 OH per nm²"], "method": "Plane-wave PAW DFT, on periodic slabs. Learned potentials quenched any glass and proposed the poses and paths, and r²SCAN+rVV10 refined the lowest, so it gives the structures, bond lengths and charges. The other functionals' energies are single points on those structures, with hybrids only where the slab has a gap. A lower pose or path may exist, and only a few sorts of first reaction were searched. On a layer those were up to three sorts at what is left of the surface, and one attack on the inhibitor.", "known_errors": "Such calculations failed our test of whether they predict a measured selectivity. A kinetic rule, which we fixed beforehand, turned their energies into a call of growth on one surface, on the other, or with no selectivity. It was right for 22 of 50 published cases (44%), where always saying “no selectivity” is right for 25. Of the 25 selective cases it got 6 and had 3 backwards, and it called 9 of the other 25 selective. Where all the functionals agreed it was right for 19 of 38. On 24 further cases it got 11, as does that same guess. This tests the slabs, the energies and that rule together, and says nothing of any one energy's accuracy. The simpler comparisons of rates that are given here weren't tested themselves, and neither they nor the methods' agreement should be read as a forecast of whether or where a film grows. Each surface is one small, ideal patch, which is taken to stay as it is. A rate is that of the most reactive site that was found, however scarce, so a face with few such sites can seem as reactive as one with many. Steps, grain boundaries, dirt, later reactions, the precursor's decomposition in the gas and the growth of nuclei are left out, so a ratio of first steps' rates isn't a film's selectivity. This method's transition states missed our check against measurements: r²SCAN+rVV10 put 18 of 19, mostly of small molecules on silicon and metals, lower against the gas than experiments do, and was off by 0.38 eV on average (76% of their mean size, or 3.7 decades in a rate at 250 °C), and rev-vdW-DF2 by 0.30 eV (59%). A second check judged r²SCAN+rVV10's mean errors by pass marks that we fixed beforehand. Its measurements are mostly of small molecules, and its desorptions mostly of weakly bound ones, near 200 K. The 55 free-energy barriers to desorption from metals were 22% off, mostly too high, which passes, but is no better than guessing one value for all (rev-vdW-DF2 was 30% off, mostly too low, and misses). Without Au and Ag r²SCAN+rVV10's error is 32%, which would miss. The 31 on bare oxides and graphite were 18% off, which passes (rev-vdW-DF2 was 29% off, and misses). The 20 prefactors of desorption were 1.5 decades off, mostly too high, which only just passes, but is no better than guessing one value for all. The 16 free-energy barriers to a first reaction on metals were 26% off, mostly too low, which misses (rev-vdW-DF2 was 26% off, mostly too low, and misses). The 14 free-energy barriers to a layer's decomposition on metals were 51% off, mostly too high, which misses, and is no better than guessing one value for all (rev-vdW-DF2 was 50% off, and misses). The worst was four times too high, in a perfect layer that left its fragments no free site, and 3 more layers gave no value. The 10 chances that a precursor reacts at a collision were 4.2 decades off, too high in 8, which misses, and is no better than guessing one value for all (rev-vdW-DF2 was 4.0 decades off, too high in 8, and misses). About half of those references are our estimates from the dose that saturates a face, whereas the calculation is for its best site. The 12 chances that H₂ or CH₄ reacts at a collision with a metal were 1.6 decades off, too high in 12, which passes (rev-vdW-DF2 was 1.0 decades off, too high in 10, and passes). The 43 full layers' densities were 27% off, which misses. On metals the outcome was right for 42 of 43 molecules that react on heating, and 18 of 27 that leave whole, which misses. Another 5 of its slowest cases hadn't ended. No rate was checked for a precursor of Mo, Ru or Hf, on a native oxide, or for any precursor on a layer. The SiO₂ slab isn't in its lowest form. The values here count from the slab as it was prepared, unless they say otherwise.", "definitions": "Energies are electronic ones, in eV, with no zero-point term. A binding energy, a top and a reaction energy count from the surface and the molecule apart, and are negative where they lie lower. A reaction's top is its highest saddle, or what stands in for one, and its products may lie higher still. Its barrier is that top above the whole molecule's bound state, as it's given. No barrier was searched between that state and the gas or a path's start, so the desorption barrier is taken as the binding's size. A reaction's values are those of the site where its path was followed, and its product may lie lower at another. A table of the fastest reaction's rates takes each method's own fastest at each temperature. But on a layer each reaction's way in from the gas was followed too, and gives the top where it's the harder step. A layer's loss counts from the intact layer, with any co-reactant apart. It's that of one of the better-held molecules, so a weaker one may go sooner, and the last ones later. A method that has no value for it is given r²SCAN+rVV10's in the fates. Those and the uptakes are a freshly dosed layer's, before any co-reactant. A star marks what is bound to the surface, and ·H a molecule or ligand that has taken up a hydrogen.", "rates": {"about": "Rates are by transition-state theory, from each named method's energies on r²SCAN+rVV10's structures, with a value for each temperature. The spread is the range of the methods' logarithms. rev-vdW-DF2 and optB88-vdW are close kin, so their agreement shows little. Gases are ideal, with their translation, rigid rotation, symmetry number and spin. Calculated vibrations are r²SCAN+rVV10's harmonic ones, of the whole molecule and of the surface's light atoms that it engages. A small imaginary one counts as real, and any under 50 cm⁻¹ is raised to that. Vibrations from the clean face are r²SCAN+rVV10's harmonic ones for the same sort of state without the inhibitor, so they leave out any entropy that crowding takes. Estimated vibrations come from a rule of ours, which turns a gas's rigid motions into soft vibrations and is fitted to calculated ones, so their prefactors are only typical ones. On 919 calculated states, most of them outside that fit, it misses the free energy's thermal part by 12% on average (about 13-fold in a rate at 280 °C), and by far more with bulky ligands, so it's shifted to match a like calculated state where there is one. Every site is taken to cover 0.2 nm², to match the calculated one, to ignore its neighbours and to trap each molecule that strikes it while it's empty. Desorption follows from that by detailed balance. “At once” marks a constant over kT/h, about 10¹³ s⁻¹, where this theory fails and no spread is given. A reaction's rate is how fast an unreacted site is converted for good, if that were its only reaction. A product can fall back until its by-product leaves, or until a further step uses it up, which is assumed to take a second. Only the time that a site spends unreacted is counted, so a rate can exceed that step's. A reaction with no barrier, whose product lies below the bound molecule, is taken straight from the gas, with no wait as that molecule, so its rate is an upper limit. A layer's group that leaves as a molecule counts as lost only once it's in the gas. An H atom that splits off an arriving molecule on a metal is assumed not to return. The rate includes the wait for a molecule, so it can't exceed the collisions, and methods that all reach that limit may still differ on the barrier. Tunnelling, other conformers and a weakly bound molecule's free gliding are left out, so the spread isn't the whole error. These are single steps on an ideal face, and not rates of growth.", "celsius": [250, 400, 550], "pressures_Pa": {"precursor": 10, "inhibitor": 100, "co-reactant": 100}}, "surfaces": {"W(110)": {"is": "bare W(110)", "work_function_eV": {"r²SCAN+rVV10": 4.99}}, "SiO₂": {"is": "amorphous SiO₂ with 4.1 OH per nm²", "note": "This is one patch of 1.5 nm² of one glass, whose sites differ from each other and from other patches'. It has strained small rings, and hollows about 5 Å deep.", "slab's_band_edges_from_the_vacuum_eV": {"r²SCAN+rVV10": {"highest_filled": -8.15, "lowest_empty": -1.93}, "HSE06-D3(BJ)": {"highest_filled": -9.09, "lowest_empty": -1.75}}}}, "precursor_on_the_clean_surfaces": {"W(110)": {"cell": "1.13 nm², 64 atoms before the gas, 3×3 k-points and 510 eV", "whole_molecule": {"held_by": "4 bonds between its Ta and the face's W and 6 bonds between its Cl and the face's W", "shortest_distances_Å": {"its Ta to the face's W": 2.77, "its Cl to the face's W": 2.46}, "its_most_stretched_bond": "Ta–Cl, by 11%", "bader_charge_of_the_bound_molecule_e": -1.32, "binding_energy_eV": {"r²SCAN+rVV10": -4.57, "rev-vdW-DF2": -4.07, "optB88-vdW": -3.92, "spread": "0.65 eV (14%)"}, "vibrations": "calculated", "desorption": {"log10_prefactor_per_second_at_400_C": 17.3, "log10_rate_constant_per_second": {"r²SCAN+rVV10": [-25.4, -15.8, -9.8], "rev-vdW-DF2": [-20.6, -12.1, -6.8], "optB88-vdW": [-19.2, -11.0, -5.9], "spread": [6.2, 4.8, 3.9]}}}, "fastest_reaction_by_r²SCAN+rVV10_at_400_C": {"equation": "TaCl₅ → TaCl₄* + Cl* (one of its paths)", "doubts": ["Some of these results are doubtful; see the notes after them."], "sort": "a reaction in which its Ta–Cl bond parts", "bader_charge_of_the_gas's_atoms_at_its_end_e": -1.48, "vibrations": "calculated", "notes_on_the_results": {"doubts": ["No barrier was found on the path to its product, so its rate is an upper limit.", "Its reaction energy is that of a lower form of the product, to which no way was calculated."]}}, "other_reactions": [{"equation": "TaCl₅ → TaCl₄* + Cl* (one of its paths)", "doubts": ["Some of these results are doubtful; see the notes after them."], "notes_on_the_results": {"doubts": ["At 400 °C its product mostly falls back.", "Another proposed path, which might be lower, came to nothing in DFT."]}}]}, "SiO₂": {"cell": "1.45 nm², 101 atoms before the gas, 1×1 k-points and 540 eV", "whole_molecule": {"held_by": "1 bond between its Ta and the face's O and 1 hydrogen bond between its Cl and the face's H", "shortest_distances_Å": {"its Ta to the face's O": 2.24, "its Cl to the face's H": 2.37}, "its_most_stretched_bond": "Ta–Cl, by 4%", "bader_charge_of_the_bound_molecule_e": -0.05, "binding_energy_eV": {"r²SCAN+rVV10": -1.22, "rev-vdW-DF2": -1.0, "optB88-vdW": -1.18, "HSE06-D3(BJ)": -1.23, "ωB97M-V": -1.25, "spread": "0.25 eV (20%)"}, "vibrations": "calculated", "desorption": {"log10_prefactor_per_second_at_400_C": 17.4, "log10_rate_constant_per_second": {"r²SCAN+rVV10": [6.8, 9.2, 10.6], "rev-vdW-DF2": [8.9, 10.8, 12.0], "optB88-vdW": [7.2, 9.5, 10.9], "HSE06-D3(BJ)": [6.7, 9.1, 10.6], "ωB97M-V": [6.5, 9.0, 10.5], "spread": [2.4, 1.8, 1.5]}}}, "fastest_reaction_by_r²SCAN+rVV10_at_400_C": {"equation": "O–H* + TaCl₅ → O–TaCl₄* + HCl", "doubts": ["Some of these results are doubtful; see the notes after them."], "sort": "exchange of its Cl with the face's O–H", "lengths_at_its_top_Å": {"O–H, parting": 2.29, "H–Cl, forming": 1.29, "Ta–O, forming": 1.92}, "reaction_energy_with_the_by_product_in_the_gas_eV": {"r²SCAN+rVV10": -0.92, "rev-vdW-DF2": -0.73, "optB88-vdW": -0.89, "HSE06-D3(BJ)": -0.94, "ωB97M-V": -1.03, "spread": "0.30 eV (33%)"}, "desorption_barrier_of_the_by_product_eV": {"r²SCAN+rVV10": 0.22, "rev-vdW-DF2": 0.19, "optB88-vdW": 0.23, "HSE06-D3(BJ)": 0.23, "ωB97M-V": 0.19, "spread": "0.04 eV (18%)"}, "vibrations": "calculated", "log10_prefactor_per_second_at_400_C": 15.1, "notes_on_the_results": {"doubts": ["Another proposed path, which might be lower, came to nothing in DFT.", "Its saddle is very loose, or another motion's."]}}}}, "inhibitor_on_the_clean_surfaces": {"W(110)": {"cell": "1.13 nm², 64 atoms before the gas, 3×3 k-points and 510 eV", "whole_molecule": {"held_by": "10 bonds between its C and the face's W and 1 bond between its N and the face's W", "shortest_distances_Å": {"its C to the face's W": 2.19, "its N to the face's W": 2.28}, "its_most_stretched_bond": "C–C, by 6%", "bader_charge_of_the_bound_molecule_e": -1.12, "binding_energy_eV": {"r²SCAN+rVV10": -3.68, "rev-vdW-DF2": -3.2, "optB88-vdW": -2.91, "spread": "0.77 eV (21%)"}, "vibrations": "calculated", "desorption": {"log10_prefactor_per_second_at_400_C": 19.1, "log10_rate_constant_per_second": {"r²SCAN+rVV10": [-16.1, -8.2, -3.3], "rev-vdW-DF2": [-11.5, -4.6, -0.3], "optB88-vdW": [-8.7, -2.4, 1.5], "spread": [7.4, 5.8, 4.8]}}}, "fastest_reaction_by_r²SCAN+rVV10_at_400_C": {"equation": "aniline → NHPh* + H*, by N–H scission", "doubts": ["Some of these results are doubtful; see the notes after them."], "sort": "scission of its N–H bond", "lengths_at_its_top_Å": {"N–H, parting": 1.38}, "bader_charge_of_the_gas's_atoms_at_its_end_e": -1.82, "barrier_eV": {"r²SCAN+rVV10": 0.92, "rev-vdW-DF2": 0.89, "optB88-vdW": 0.91, "spread": "0.03 eV (3%)"}, "reaction_energy_eV": {"r²SCAN+rVV10": -3.94, "rev-vdW-DF2": -3.4, "optB88-vdW": -3.14, "spread": "0.80 eV (20%)"}, "vibrations": "calculated", "log10_prefactor_per_second_at_400_C": 13.6, "notes_on_the_results": {"doubts": ["By r²SCAN+rVV10 at 400 °C its H could return within a second, so its rate holds only if that H is carried off.", "Its reaction energy is that of a lower form of the product, to which no way was calculated."]}}, "log10_rate_of_the_fastest_reaction_per_site_per_second": {"r²SCAN+rVV10": [5.3, 5.3, 5.3], "rev-vdW-DF2": [5.3, 5.3, 5.3], "optB88-vdW": [5.3, 5.3, 5.3], "spread": [0.0, 0.0, 0.0]}, "other_reactions": [{"equation": "aniline → C₆H₆N* + H*, by C–H scission", "r²SCAN+rVV10": {"reaction_energy_eV": -3.82}}]}, "SiO₂": {"cell": "1.45 nm², 101 atoms before the gas, 1×1 k-points and 540 eV", "whole_molecule": {"held_by": "1 hydrogen bond between its N and the face's H", "shortest_distances_Å": {"its N to the face's H": 1.73}, "bader_charge_of_the_bound_molecule_e": 0.11, "binding_energy_eV": {"r²SCAN+rVV10": -1.13, "rev-vdW-DF2": -1.03, "optB88-vdW": -1.3, "HSE06-D3(BJ)": -1.16, "ωB97M-V": -1.17, "spread": "0.27 eV (24%)"}, "vibrations": "calculated", "desorption": {"log10_prefactor_per_second_at_400_C": 17.1, "log10_rate_constant_per_second": {"r²SCAN+rVV10": [7.5, 9.6, 11.0], "rev-vdW-DF2": [8.5, 10.4, 11.6], "optB88-vdW": [5.8, 8.4, 9.9], "HSE06-D3(BJ)": [7.2, 9.4, 10.8], "ωB97M-V": [7.1, 9.4, 10.8], "spread": [2.7, 2.0, 1.7]}}}, "fastest_reaction_by_r²SCAN+rVV10_at_400_C": {"equation": "OH* + aniline → NHPh* + H₂O", "doubts": ["Some of these results are doubtful; see the notes after them."], "sort": "condensation of its N–H with the face's O–H group", "lengths_at_its_top_Å": {"N–H, parting": 1.34, "O–H, parting": 1.34, "Si–N, forming": 1.85, "H–O, forming": 1.18}, "barrier_eV": {"r²SCAN+rVV10": 1.66, "rev-vdW-DF2": 1.54, "optB88-vdW": 1.68, "HSE06-D3(BJ)": 1.67, "ωB97M-V": 1.8, "spread": "0.26 eV (16%)"}, "desorption_barrier_of_the_by_product_eV": {"r²SCAN+rVV10": 0.5, "rev-vdW-DF2": 0.38, "optB88-vdW": 0.46, "HSE06-D3(BJ)": 0.39, "ωB97M-V": 0.47, "spread": "0.12 eV (24%)"}, "vibrations": "calculated", "log10_prefactor_per_second_at_400_C": 11.8, "notes_on_the_results": {"doubts": ["An approximate top stands in for its transition state, so its rate is rough.", "Its top is a saddle that a separate search of ours found, and wasn't converged again here."]}}, "log10_rate_of_the_fastest_reaction_per_site_per_second": {"r²SCAN+rVV10": [-4.9, -3.9, -3.2], "rev-vdW-DF2": [-4.7, -3.7, -3.1], "optB88-vdW": [-3.6, -2.8, -2.3], "HSE06-D3(BJ)": [-4.7, -3.7, -3.1], "ωB97M-V": [-5.9, -4.7, -3.8], "spread": [2.3, 1.9, 1.5]}, "other_reactions": [{"equation": "aniline → NHPh* + H*, by N–H scission, opening one of the face's Si–O bonds", "r²SCAN+rVV10": {"reaction_energy_eV": -0.46}, "notes_on_the_results": {"doubts": ["At 400 °C its product mostly falls back."]}}]}}, "inhibitor_layers": {"W(110)": {"form": "a layer of C₆H₆N from aniline, held by N–W and C–W bonds (aniline → C₆H₆N* + ½ H₂)", "molecules_in_the_cell": 4, "molecules_per_nm2": 2.7, "height_Å": 3.5, "bonds_to_the_face": {"N–W": {"for_each_molecule": 2.0, "mean_Å": 2.21}, "C–W": {"for_each_molecule": 6.0, "mean_Å": 2.4}}, "share_of_the_face_hidden_from_above": 0.9, "widest_opening_from_above_Å": 1.9, "widest_opening_with_one_missing_Å": 4.2, "energy_of_adding_the_first_eV": {"r²SCAN+rVV10": -3.16, "rev-vdW-DF2": -2.84, "optB88-vdW": -2.62, "spread": "0.54 eV (17%)"}, "loss_by_NH₃": {"equation": "C₆H₆N* + NH₃ → aniline + NH₂*", "doubts": ["Some of these results are doubtful; see the notes after them."], "note": "In r²SCAN+rVV10 its top is crossed far faster than this, and the rate is set by the escape of what leaves.", "vibrations": "calculated", "notes_on_the_results": {"doubts": ["This is of NH₃'s binding. The face has rearranged under the bound molecule, in that 1 of its W–C bonds parted. The binding includes that, and no barrier to it was searched for.", "The layer is crowded, in that its weakest molecule gains 1.6 eV less than a lone one in r²SCAN+rVV10. Any one molecule's loss can relieve that, so a fast loss may only thin the layer."]}}}, "SiO₂": {"form": "a layer of C₆H₆N from aniline, held by N–Si bonds, in place of some of the face's OH (aniline + OH* → C₆H₆N* + H₂O)", "molecules_in_the_cell": 5, "molecules_per_nm2": 3.4, "height_Å": 3.9, "bonds_to_the_face": {"N–Si": {"mean_Å": 1.7}}, "hydrogen_bonds": {"the face's O–H to its N": {"for_each_molecule": 0.2, "mean_Å": 1.78}, "its N–H to the face's O": {"for_each_molecule": 0.2, "mean_Å": 2.17}}, "share_of_the_face_hidden_from_above": 0.81, "widest_opening_from_above_Å": 3.2, "widest_opening_with_one_missing_Å": 4.3, "energy_of_adding_the_first_eV": {"r²SCAN+rVV10": 0.11, "rev-vdW-DF2": 0.12, "optB88-vdW": -0.07, "HSE06-D3(BJ)": -0.05, "ωB97M-V": 0.0, "spread": "0.19 eV (173%)"}, "notes_on_the_results": {"doubts": ["By r²SCAN+rVV10 this form wouldn't be taken up in 100 s at 100 Pa and then stay for a second, between 100 and 300 °C, so the layer may not form.", "At 200 °C, with the inhibitor at 100 Pa and what it gives off at 0.1 Pa, this layer's free energy is about 0.4 eV a cell above that of a layer of 1 molecule, by r²SCAN+rVV10 and a lone molecule's thermal terms. So it would fill only with more of the inhibitor, or less of that gas."]}}}, "precursor_on_a_full_layer": {"W(110)": {"cell": "1.48 nm², with 136 atoms in the slab and its layer, 2×2 k-points and a cutoff of 510 eV", "whole_molecule": {"held_by": "bonding of its Ta to an inhibitor's C and hydrogen bonding of its Cl to an inhibitor's H", "shortest_distances_Å": {"its Cl to an inhibitor's H": 2.25, "its Ta to an inhibitor's C": 2.38}, "height_of_its_Ta_above_the_undisturbed_layer's_highest_heavy_atom_Å": -0.1, "bader_charge_of_the_bound_molecule_e": -0.38, "binding_energy_eV": {"r²SCAN+rVV10": -1.31, "rev-vdW-DF2": -1.05, "optB88-vdW": -1.23, "spread": "0.26 eV (20%)"}, "vibrations": "estimated", "desorption": {"log10_prefactor_per_second_at_400_C": 17.8, "log10_rate_constant_per_second": {"r²SCAN+rVV10": [6.5, 9.1, 10.6], "rev-vdW-DF2": [9.0, 11.0, 12.2], "optB88-vdW": [7.3, 9.6, 11.1], "spread": [2.5, 1.9, 1.6]}}}, "fastest_reaction_by_r²SCAN+rVV10_at_400_C": {"equation": "[C₆H₆N]* + TaCl₅ → Cl* + [C₆H₆N]TaCl₄*, where the inhibitor's group is in square brackets", "doubts": ["Some of these results are doubtful; see the notes after them."], "sort": "an attack at the N that anchors the inhibitor, with a ligand going to the face's W", "lengths_at_its_top_Å": {"Ta–Cl, parting": 2.96, "Ta–N, forming": 3.61}, "barrier_eV": {"r²SCAN+rVV10": 0.2, "rev-vdW-DF2": 0.19, "optB88-vdW": 0.27, "spread": "0.08 eV (40%)"}, "top_eV": {"r²SCAN+rVV10": -1.11, "rev-vdW-DF2": -0.86, "optB88-vdW": -0.97, "spread": "0.25 eV (23%)"}, "reaction_energy_eV": {"r²SCAN+rVV10": -1.45, "rev-vdW-DF2": -1.11, "optB88-vdW": -1.18, "spread": "0.34 eV (23%)"}, "vibrations": "estimated", "log10_prefactor_per_second_at_400_C": 13.2, "notes_on_the_results": {"doubts": ["By r²SCAN+rVV10 at 400 °C its product mostly falls back, so its rate rests on the assumed further step, and would be higher if that is quicker.", "Its saddle wasn't followed down to the reactants and the products."]}}, "log10_rate_of_the_fastest_reaction_per_site_per_second": {"r²SCAN+rVV10": [-1.1, -4.0, -5.8], "rev-vdW-DF2": [-4.4, -6.6, -7.9], "optB88-vdW": [-3.2, -5.6, -7.1], "spread": [3.3, 2.6, 2.1]}, "other_reactions": [{"doubts": ["Some of these results are doubtful; see the notes after them."], "r²SCAN+rVV10": {"top_eV": -0.22, "reaction_energy_eV": -1.03}, "notes_on_the_results": {"doubts": ["Its top is a constrained structure, and no saddle.", "At 400 °C its product mostly falls back.", "Its top is a structure with the precursor's bonds to the surface held as at the start of the learned potential's path, which was the highest point on its way in. That top, and so the barrier, are those of getting in between the inhibitors, and not of the change in bonds.", "The search moved inhibitors by up to 2.7 Å across the face, and the energies include that. No barrier to those moves was calculated, so the layer may block more than this shows.", "Other bonds changed too, or an inhibitor was pushed up, and the energies include that."]}}, {"equation": "TaCl₅ → TaCl₄* + Cl*", "doubts": ["Some of these results are doubtful; see the notes after them."], "r²SCAN+rVV10": {"top_eV": -1.23, "reaction_energy_eV": -1.36}, "notes_on_the_results": {"doubts": ["At 400 °C its product mostly falls back.", "Its saddle wasn't followed down to the reactants and the products."]}}]}, "SiO₂": "It wasn't calculated, since this layer isn't shown to stay at any of these temperatures, by any of the methods."}, "precursor_on_a_layer_with_one_molecule_missing": {"W(110)": {"cell": "1.48 nm², with 123 atoms in the slab and its layer, 2×2 k-points and a cutoff of 510 eV", "not_searched": ["No further reaction was searched, since in the learned potential the precursor reacts freely with the face itself."], "whole_molecule": {"held_by": "bonding of its Ta to the face's W, bonding of its Cl to the face's W and hydrogen bonding of its Cl to an inhibitor's H", "shortest_distances_Å": {"its Cl to the face's W": 2.51, "its Ta to the face's W": 2.72}, "height_of_its_Ta_above_the_undisturbed_layer's_highest_heavy_atom_Å": 0.1, "bader_charge_of_the_bound_molecule_e": -1.49, "binding_energy_eV": {"r²SCAN+rVV10": -3.8, "rev-vdW-DF2": -3.35, "optB88-vdW": -3.29, "spread": "0.51 eV (13%)"}, "vibrations": "estimated", "desorption": {"log10_prefactor_per_second_at_400_C": 17.8, "log10_rate_constant_per_second": {"r²SCAN+rVV10": [-17.4, -9.6, -4.6], "rev-vdW-DF2": [-13.1, -6.2, -1.8], "optB88-vdW": [-12.5, -5.7, -1.4], "spread": [4.9, 3.9, 3.2]}}}, "fastest_reaction_by_r²SCAN+rVV10_at_400_C": {"equation": "TaCl₅ → TaCl₄* + Cl*", "doubts": ["Some of these results are doubtful; see the notes after them."], "sort": "a reaction in which its Ta–Cl bond parts", "lengths_at_its_top_Å": {"Ta–Cl, parting": 2.72}, "barrier_eV": {"r²SCAN+rVV10": 0.52, "rev-vdW-DF2": 0.57, "optB88-vdW": 0.6, "spread": "0.08 eV (15%)"}, "top_eV": {"r²SCAN+rVV10": -3.28, "rev-vdW-DF2": -2.78, "optB88-vdW": -2.69, "spread": "0.59 eV (18%)"}, "reaction_energy_eV": {"r²SCAN+rVV10": -3.39, "rev-vdW-DF2": -2.8, "optB88-vdW": -2.66, "spread": "0.73 eV (22%)"}, "vibrations": "from the clean face and estimated", "log10_prefactor_per_second_at_400_C": 13.2, "notes_on_the_results": {"doubts": ["By r²SCAN+rVV10 at 400 °C its product mostly falls back, so its rate rests on the assumed further step, and would be higher if that is quicker, as when its parts move apart on the metal or one of them desorbs."]}}, "log10_rate_of_the_fastest_reaction_per_site_per_second": {"r²SCAN+rVV10": [-4.0, -3.1, -2.5], "rev-vdW-DF2": [-5.3, -4.1, -3.4], "optB88-vdW": [-6.0, -4.7, -3.8], "spread": [2.0, 1.6, 1.3]}}, "SiO₂": "It wasn't calculated, since this layer isn't shown to stay at any of these temperatures, by any of the methods."}, "comparison": {"about": "These are calculated steps on ideal slabs, and no forecast of whether or where a film grows, even where the methods agree. A rule that we built on such steps called 22 of 50 published cases of selective deposition rightly (44%), where always saying “no selectivity” gets 25. What follows comes from the same states as the rates above. The precursor's uptake is how often an empty site gains it for at least a second. Where the bound molecule stays that long, every collision is assumed to count, less any that a calculated saddle before that state turns back. Otherwise it's the collisions times the chance of its likeliest reaction that leaves its central atom there. It has a range where a product can fall back or carry that atom off, or where the whole molecule, if it ignored its neighbours, would fill most sites but leaves within a second, as the further step that uses that state up takes a second or no time. Where r²SCAN+rVV10 has a by-product leave within that second, its calculated exit is the further step, and gives no range. By our own criterion the inhibitor stays where a lone molecule takes the layer's form within 100 s at 100 Pa, and then can't return to the gas within a second. A form that loses an H to a metal, or an acidic one to a bare metallic nitride's N or a metal's adsorbed O (whose hop to the metal is assumed), stays instead unless it's over 0.2 eV uphill in free energy, with that H adsorbed or gone as H₂ at 0.1 Pa, and always where we lack the H's energy. The layer is then taken to be complete, unless heat removes one of its molecules, or takes one over the top of a scission on a metal (other than a β hydrogen's), within a second, which may only thin it, and the precursor then has no rate. Nor has it where a form that wouldn't last crosses such a top, or loses one of two fragments other than H, sooner than it returns to the gas. Otherwise, where no form stays the surface is taken to be clean, though a few molecules may still break there, and where only another form does, whose layer wasn't calculated, the precursor has no rate. A layer is full by our own cut-off on what a further molecule gains, and a missing molecule's site is as it was before the inhibitor came. Further bonds, cross-links and reactions of a molecule's leftover ligands are left out, and only a few sorts of loss were searched. A form that has given off a by-product is assumed not to return, though on a hydroxylated oxide it might, by taking a neighbouring OH's proton.", "the_inhibitor's_fate": {"W(110)": {"note": "These leave out its decomposition, which has no calculated rate.", "r²SCAN+rVV10": ["stays unless it decomposes", "stays unless it decomposes", "stays unless it decomposes"], "rev-vdW-DF2": ["stays unless it decomposes", "stays unless it decomposes", "stays unless it decomposes"], "optB88-vdW": ["stays unless it decomposes", "stays unless it decomposes", "stays unless it decomposes"]}, "SiO₂": {"r²SCAN+rVV10": ["reacts too slowly to stay", "reacts too slowly to stay", "reacts too slowly to stay"], "rev-vdW-DF2": ["reacts too slowly to stay", "reacts too slowly to stay", "reacts too slowly to stay"], "optB88-vdW": ["reacts too slowly to stay", "reacts too slowly to stay", "reacts too slowly to stay"], "HSE06-D3(BJ)": ["reacts too slowly to stay", "reacts too slowly to stay", "reacts too slowly to stay"], "ωB97M-V": ["reacts too slowly to stay", "reacts too slowly to stay", "reacts too slowly to stay"]}}, "log10_of_the_precursor's_uptake_on_W(110)_over_that_on_SiO₂": {"without the inhibitor": {"r²SCAN+rVV10": [0.0, 0.2, 0.4], "rev-vdW-DF2": [0.4, 0.8, 1.0], "optB88-vdW": [0.0, 0.1, 0.2], "spread": [0.4, 0.7, 0.8]}}, "at_400_C": {"the inhibitor": "By r²SCAN+rVV10, on W(110) the inhibitor stays unless it decomposes, and on SiO₂ it reacts too slowly to stay. On W(110) no rate is given for the layer's loss by heat. On SiO₂ the inhibitor would react in about 10^3.9 s, so a longer dose or a slightly lower barrier would leave some of it. On SiO₂ the inhibitor's own barrier is rough, as its top is no saddle.", "without the inhibitor": "By r²SCAN+rVV10, on W(110) the precursor binds by 4.6 eV and stays, and is assumed to be taken up at every collision, which is an upper limit, as any barrier on its way in is left out. On SiO₂ the precursor is taken up by reacting (O–H* + TaCl₅ → O–TaCl₄* + HCl), at about 10^4 s⁻¹. Its calculated uptake is within tenfold on the two by all 3 methods. It's over 1 s⁻¹ on both by all 3 methods."}}, "run_times": {"about": "Measured hours of all the calculations that this pair draws on, most of which other records share. A card is a GPU.", "programs": ["dft", "dft", "PET-MAD-S 1.6.0", "simple-dftd3 1.7"], "r²SCAN+rVV10": {"core_hours": 913.3}, "rev-vdW-DF2": {"core_hours": 112.22}, "optB88-vdW": {"core_hours": 134.8}, "HSE06-D3(BJ)": {"core_hours": 7.89, "card_hours": 0.09}, "ωB97M-V": {"core_hours": 19.62, "card_hours": 0.16}, "searches, and other runs": {"core_hours": 358.41, "card_hours": 0.23}}}